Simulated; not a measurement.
{"formula": "BaCa(CO3)2", "space_group": "P2_1/m", "property": "quasiparticle band gap", "method": {"name": "G₀W₀ from r²SCAN, without phonons or spin–orbit coupling, but for the values that name the coupling", "program": "dft", "known_error": "In our tests on 11 crystals to which it gave over 7 eV, G₀W₀ from r²SCAN missed the measured band gap by 0.45 eV on average and by up to 0.9, and was too wide in all five oxides and too narrow in three of four fluorides."}, "notes": ["For the gap with spin–orbit coupling, each band edge is moved as the coupling moves it in r²SCAN.", "Excitons absorb light below this gap: by some tens of meV in a covalent semiconductor, by up to several tenths of an eV in an oxide, and by 1 to 4 eV where molecular ions or separate groups, such as NO₂⁻ or VO₄³⁻, hold them.", "The DFT code gives the quasiparticle levels, and our own scripts extrapolate them in plane waves and k-points and interpolate them onto a denser mesh of k-points.", "Coordinates of k are in the reciprocal axes of the conventional cell."], "values": {"band_gap_eV": 8.29, "gap_type": "indirect", "valence_top_at": "zone-boundary point k = (0.5, 0, 0)", "conduction_bottom_at": "zone-boundary point k = (0, 0, 0.5)", "least_direct_gap_eV": 8.51, "least_direct_gap_at": "zone-boundary point k = (0.5, 0, −0.5)", "numerical_error_eV": 0.11, "quasiparticle_weight_at_valence_top": 0.8, "quasiparticle_weight_at_conduction_bottom": 0.85, "gap_between_the_same_states_in_r²SCAN_eV": 5.45, "gap_between_the_same_states_with_bare_exchange_eV": 16.0, "band_gap_with_spin_orbit_eV": 8.3, "least_direct_gap_with_spin_orbit_eV": 8.51}, "structure": {"cell": {"a": 6.541, "b": 5.249, "c": 8.094, "beta": 106.21}, "sites": [["Ba", "2e", 0.2102, 0.25, 0.3518], ["Ca", "2e", 0.3038, 0.25, 0.8767], ["C", "2e", 0.7478, 0.25, 0.399], ["C", "2e", 0.7531, 0.25, 0.8854], ["O", "2e", 0.64, 0.25, 0.5085], ["O", "2e", 0.9374, 0.25, 0.8638], ["O", "4f", 0.1923, 0.5382, 0.6538], ["O", "4f", 0.3475, 0.5394, 0.1064]], "relaxed_in": "r²SCAN", "starting_structure": "a measured one from the Crystallography Open Database"}, "ground_state": {"method": "r²SCAN", "program": "dft", "energy_above_hull_meV_per_atom": 0, "band_gap_eV": 5.4, "magnetic_order": "none"}, "notes_on_the_results": {"notes": ["In r²SCAN the conduction-band bottom lies elsewhere, at the zone-boundary point k = (0.5, 0, −0.5). G₀W₀ puts the band there 0.17 eV above its own bottom.", "On 48 k-points, with the screening and the empty bands cut off at 100 eV, G₀W₀'s gap is an unconverged 7.77 eV. Extrapolating the mesh, from 18 and 48 points, changes that by 0.00 eV. Extrapolating the basis, by runs with harder PAW files and cutoffs of up to 260 eV on a coarser mesh, and by a remainder that is fitted to higher cutoffs in small cells, changes it by +0.53 eV. The numerical error is about ±0.11 eV, mostly from the basis.", "Leaving out phonons usually makes so wide a gap wider than the real one, but G₀W₀ itself can fall short here, and the two errors then partly cancel: against measured gaps with the phonons' narrowing removed, G₀W₀ from r²SCAN was 0.3 eV too narrow in MgO and 0.9 in LiF.", "Spin–orbit coupling changes r²SCAN's gap by under 0.02 eV."]}, "run_times": {"this_property": ["G₀W₀@r²SCAN quasiparticle energies with their ground state, 4 runs (20 atoms): from 12 s (2 k-points, 670 bands, 100 eV screening cutoff) to 38 s (2 k-points, 1,348 bands, 165 eV screening cutoff) on 4 vCPUs (AMD EPYC), summing to 1.7 min.", "G₀W₀@r²SCAN quasiparticle energies with their ground state, 2 runs (20 atoms): 14 s (18 k-points, 670 bands, 100 eV screening cutoff) and 29 s (2 k-points, 2,604 bands, 260 eV screening cutoff) on 16 vCPUs (AMD EPYC).", "G₀W₀@r²SCAN quasiparticle energies with their ground state (20 atoms, 48 k-points, 670 bands, 100 eV screening cutoff): 31 s on 60 vCPUs (Intel Xeon).", "r²SCAN single point with band energies, 2 runs (20 atoms, 36 k-points): 10 s (bands at 14 k-points) and 12 s (bands at 9 k-points) on 4 vCPUs (AMD EPYC).", "r²SCAN+SOC single point with band energies (20 atoms, 36 k-points, with a search for the band edges over many further k-points): 20 s on 16 vCPUs (AMD EPYC).", "Together these used 56 vCPU-minutes."]}}